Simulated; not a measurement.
{"material": "amorphous InGaZnO₄", "defect": "interstitial Na", "method": "These results are calculated by density functional theory, in the hybrid HSE06 unless a key names another functional. The film is modelled by 6 periodic cells, with no surface, which were chosen from 8 for a low energy and a wide gap. First the learned potential PET-MAD-S 1.6 quenched them from the melt at about 60 K/ps, with springs to keep hot anions from pairing. r²SCAN then aged each by keeping whichever of over 100 local disturbances lowered it, and r²SCAN+rVV10 relaxed it to zero stress. Plain r²SCAN then relaxed its atoms once more. Each site is a random hollow of a cell. The film only relaxes about the defect, and isn't melted or annealed with it, so an impurity that was there during growth may be bonded otherwise. The search can move the defect by a bond or more, and to another place at each charge. Our plane-wave PAW DFT code relaxed each charge at fixed volume and spin, first in r²SCAN (500 eV) from distorted starts and from the neighbouring charges' structures, and then in HSE06 (450 eV) from the best of those, at the k-point (¼, ¼, ¼), with Γ too for the band edges. Spin–orbit coupling and zero-point motion are left out. Charged cells have Kumagai and Oba's correction, and vertical levels that of Gake et al., both in our own code, with the film's dielectric constants from perturbation theory in r²SCAN, at Γ in one to three of its cells.", "known_error": "In our tests, mostly on vacancies, H and main-group guests in oxides and nitrides, a site's thermodynamic level in HSE06 moved by 0.05 eV in VASP at the same structures (root mean square), by 0.2 in a cell four times as large, and by 0.2 with 60% more starts, which moved a mean of six sites by 0.1. Most hardly moved, and a few by 1 eV or more. Those starts moved HSE06's vertical levels by 0.4 eV, and formation energies in both HSE06 and r²SCAN by 0.2, apart from two sites in Si₃N₄. Where we compared them, HSE06's gaps of such cells lay from about 1.5 eV under measured ones (SiO₂ and AlN) to about 1 over (Nb₂O₅), so whether a level near an edge is in a real film's gap isn't settled.", "check_against_measurements": "In HSE06, eleven vertical levels in amorphous oxides were 0.9 eV from measured absorption, photoemission and detrapping energies (root mean square), which misses our bar of 0.6, though an absorption also has the attraction that these leave out. The error in a change was 1.2 eV, against 2.1 for predicting none. HSE06's thermodynamic levels in two silicate glasses failed against redox potentials in melts: under 80% of pairs were in order, and changes were worse than predicting none. A melt compensates each charge and these cells don't, and the errors follow the defect's charge, by about 1 eV for each unit.", "definitions": "A level is the Fermi level at which two relaxed charges are equal in energy, whatever barrier lies between them. A vertical level keeps the atoms of its first charge, and has no attraction between electron and hole. Each method's edges are its own highest filled and lowest empty levels of the same cell with nothing added. They can be tail states, and they and the film's own traps can lie on the miscoordinated atoms that a fast quench leaves. U is the level at which a charge gains an electron less that at which it loses one. It is given only at sites where every carrier is on or beside the defect, and the spin on the Na changes in both steps with no bond between anions made or broken, so its mean needn't be the difference of the mean levels. A carrier counts as spread if under about half of it lies in a sphere of 15 atoms' volume. So small a cell can't hold a shallow, hydrogen-like state. A state with no unpaired electron is spin-restricted. Each method has its own state of each charge, which is the lowest that it found, except that one with a spread carrier has to be 0.7 eV lower to count, and one with a carrier trapped elsewhere 0.5 eV. Charges that weren't tried can be lower, as the film itself can trap further carriers. A bond is any contact within 0.45 Å of the covalent radii's sum that no third atom bridges at over 80°. Formation energies have the Fermi level at the method's own valence edge, and exchange atoms with bcc Na. They leave out what the glass itself gained, where undoing the defect shows a gain. If the Na held all the change, its formal valence would be the charge. An atom's spin or share is that in its Voronoi cell.", "charges_tried": ["+1", "0"], "site": "3 of 6", "place_angstrom": [4.45, 7.04, 8.51], "the_host_cells_atoms_by_number_of_bonds_in_r2scan": {"Ga": {"4": 9, "5": 6}, "In": {"5": 5, "6": 10}, "O": {"3": 24, "4": 36}, "Zn": {"4": 10, "5": 5}}, "structure_before_relaxing_made_from_the_r2scan_host": {"lattice_angstrom": [[11.193, -0.262, -0.136], [-0.263, 10.803, -0.078], [-0.131, -0.079, 10.673]], "positions_angstrom": {"Ga1": [0.13, 7.38, 0.63], "Ga2": [2.57, 9.74, 6.59], "Ga3": [3.86, 1.04, 4.49], "Ga4": [5.54, 6.13, 0.78], "Ga5": [6.96, 1.76, 7.5], "Ga6": [9.32, 9.32, 11.38], "Ga7": [7.17, 3.53, 2.09], "Ga8": [4.3, 9.15, 3.38], "Ga9": [9.48, 0.46, 6.67], "Ga10": [1.56, 3.1, 3.45], "Ga11": [9.74, 8.74, 3.86], "Ga12": [3.21, 8.13, 0.65], "Ga13": [6.94, 7.1, 3.56], "Ga14": [5.36, 2.3, 10.32], "Ga15": [8.97, 8.47, 6.85], "In16": [2.09, 1.77, 6.79], "In17": [7.76, 2.2, 4.61], "In18": [4.68, 3.79, 7.03], "In19": [1.55, 6.71, 3.29], "In20": [4.29, 6.9, 5.77], "In21": [10.52, 3.91, 1.05], "In22": [4.56, 4.21, 3.6], "In23": [0.8, 10.43, 9.0], "In24": [10.08, 5.67, 8.34], "In25": [3.47, 1.12, 1.37], "In26": [7.38, 5.16, 6.05], "In27": [1.71, 4.87, 6.41], "In28": [4.36, 10.01, 8.98], "In29": [6.05, 9.75, 5.97], "In30": [10.47, 2.58, 8.89], "O31": [6.67, 5.79, 10.16], "O32": [5.87, 8.57, 9.52], "O33": [6.16, 5.68, 4.44], "O34": [0.9, 1.2, 2.87], "O35": [2.98, 0.22, 8.07], "O36": [9.38, 7.53, 10.98], "O37": [10.04, 7.03, 6.79], "O38": [8.85, 4.21, 4.88], "O39": [2.71, 8.86, 9.72], "O40": [5.22, -0.16, 4.45], "O41": [5.42, 5.82, 7.2], "O42": [2.51, 4.77, 2.8], "O43": [8.6, 4.72, 1.95], "O44": [3.66, 4.84, 5.39], "O45": [9.15, 9.92, 8.02], "O46": [8.77, 7.16, 3.83], "O47": [5.62, 4.69, 1.85], "O48": [3.22, 7.77, 4.12], "O49": [0.42, 6.83, 9.6], "O50": [-0.2, 3.56, 3.12], "O51": [3.35, 2.34, 3.22], "O52": [8.77, 1.85, 7.92], "O53": [-0.13, 6.12, 1.99], "O54": [9.45, 4.27, 9.84], "O55": [0.45, 5.91, 4.91], "O56": [8.03, 5.49, 7.95], "O57": [7.86, 10.2, 0.2], "O58": [9.86, 1.55, 5.19], "O59": [4.2, 8.91, 6.79], "O60": [9.37, 9.59, 5.44], "O61": [5.9, 2.95, 8.68], "O62": [3.92, 3.08, 0.32], "O63": [7.15, 2.77, 0.35], "O64": [11.04, 4.04, 7.35], "O65": [5.83, 8.32, 4.36], "O66": [7.58, 0.6, 5.98], "O67": [0.3, 1.29, 7.91], "O68": [6.65, 3.17, 6.26], "O69": [9.58, 9.92, 2.47], "O70": [3.78, 6.37, 0.36], "O71": [10.19, 1.86, 0.18], "O72": [6.25, 0.13, 8.1], "O73": [2.97, 10.47, 2.74], "O74": [1.63, 8.0, 1.54], "O75": [8.46, 1.89, 2.61], "O76": [1.28, 3.08, 5.32], "O77": [-0.26, 9.97, 10.75], "O78": [1.03, 9.05, 7.35], "O79": [1.89, 1.07, 10.51], "O80": [2.33, 6.77, 6.89], "O81": [4.07, 2.02, 6.03], "O82": [2.71, 3.54, 7.93], "O83": [0.37, 8.59, 4.12], "O84": [4.63, 8.82, 1.57], "O85": [7.16, 8.22, 7.02], "O86": [6.14, 2.79, 3.45], "O87": [6.78, 7.31, 1.72], "O88": [5.08, 0.62, 0.07], "O89": [1.14, 3.99, 0.0], "O90": [2.34, 0.1, 5.33], "Zn91": [9.83, 5.36, 3.58], "Zn92": [2.28, 2.82, 9.67], "Zn93": [7.39, 9.79, 8.87], "Zn94": [10.49, 3.36, 5.53], "Zn95": [0.44, 1.03, 1.0], "Zn96": [2.74, 4.76, 0.84], "Zn97": [8.29, 6.26, 0.84], "Zn98": [6.44, 6.92, 8.48], "Zn99": [6.34, 9.05, 0.74], "Zn100": [7.48, 4.16, 9.4], "Zn101": [1.2, 10.24, 3.52], "Zn102": [8.39, 1.27, 0.77], "Zn103": [10.22, 1.29, 3.25], "Zn104": [0.48, 7.66, 5.94], "Zn105": [1.86, 7.53, 8.55], "Na106": [4.45, 7.04, 8.51]}}, "gap_in_hse06_ev": 2.7, "gap_in_r2scan_ev": 1.5, "levels": [{"charges": "+1/0", "above_valence_edge_in_hse06_ev": null, "below_conduction_edge_in_hse06_ev": null, "notes_on_hse06": ["Here there is no value, as a carrier is spread over the cell at charge 0."]}], "states_in_hse06": [{"charge": "+1", "unpaired_electrons": 0, "lowest_of_the_charges_tried_at_fermi_levels": "throughout the gap", "formation_energy_in_r2scan_ev": -3.2, "correction_included_in_hse06_ev": 0.24, "bonds_of_the_added_Na": "O at 2.23, O at 2.27, O at 2.32, O at 2.44 Å", "unpaired_electrons_tried_in_either_method": [0], "starts": {"HSE06": 1, "r²SCAN": 7}, "largest_force_ev_per_angstrom": 0.035, "relaxed_positions_of_atoms_that_moved_over_0.15_angstrom": {"Ga9": [9.35, 0.4, 6.58], "O55": [0.55, 6.0, 4.99], "O67": [0.46, 1.38, 8.05], "O80": [2.57, 6.58, 7.21], "Zn104": [0.34, 7.76, 5.87], "Zn105": [1.71, 7.61, 8.52], "Na106": [3.75, 5.61, 8.89]}}, {"charge": "0", "unpaired_electrons": 1, "carriers": "some spread over the cell", "bonds_of_the_added_Na": "O at 2.23, O at 2.26, O at 2.31, O at 2.46 Å", "atoms_with_most_spin": [{"atom": "In23", "spin": 0.03, "from_the_added_atom_angstrom": 5.7, "bonds": "O at 2.09, O at 2.15, O at 2.19, O at 2.21, O at 2.26 Å"}], "unpaired_electrons_tried_in_either_method": [1], "starts": {"HSE06": 2, "r²SCAN": 13}, "largest_force_ev_per_angstrom": 0.014, "relaxed_positions_of_atoms_that_moved_over_0.15_angstrom": {"O55": [0.56, 6.0, 5.0], "O80": [2.6, 6.57, 7.23], "Zn104": [0.33, 7.76, 5.87], "Zn105": [1.72, 7.61, 8.53], "Na106": [3.77, 5.59, 8.91]}}]}